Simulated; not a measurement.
{"formula": "Sc6RhTe2", "space_group": "P-62m", "property": "surface energy and work function", "of": {"face": "(1 0 -1 0)", "termination": "Sc, with Te at 0.39 Å beneath it as cut"}, "method": {"name": "r²SCAN on a slab", "program": "dft", "known_error": "In our r²SCAN tests on four faces of Fe and Ni, work functions were 0.25 to 1.0 eV too low, and Fe's mean surface energy matched measurement; other magnets' are untested."}, "notes": ["Those differ slightly, which adds to the error of any difference between the runs, and can by itself fail a check.", "The slab was started in the crystal's magnetic order, and no other was tried at the face.", "The surface stress is rough: in our test on one face of a metal, it went from 0.8 to 1.9 N/m with the mesh and the thickness.", "The cut breaks 20.3 Sc–Te (3.01 to 3.06 Å) and 13.6 Sc–Sc (3.43 Å) bonds per nm², for the two new faces together.", "The slab is bare and stoichiometric. A learned potential (PET-OMat) chose its cut and starting positions, from which r²SCAN relaxed it. A reconstruction may have been missed, and no other thickness was tried.", "The values leave out spin–orbit coupling."], "caution": "The crystal's structure or ground state is in some doubt; see the notes after the results.", "structure": {"cell": {"a": 7.769, "c": 3.795}, "sites": [["Sc", "3f", 0.391, 0, 0], ["Sc", "3g", 0.7591, 0, 0.5], ["Rh", "1a", 0, 0, 0], ["Te", "2d", "1/3", "2/3", 0.5]], "relaxed_in": "r²SCAN", "starting_structure": "a measured one from the Crystallography Open Database", "slab": {"atoms": 18, "thickness_A": 13.5, "surface_cell": {"a": 3.79, "b": 7.77, "gamma": 90.0}}}, "values": {"surface_energy_J_per_m2": 0.77, "work_function_eV": 3.17, "tensile_surface_stress_averaged_over_directions_N_per_m": -0.6, "outer_atoms_move_out_from_slab_middle_A": {"Sc": -0.24}}, "ground_state": {"method": "r²SCAN", "program": "dft", "energy_above_hull_meV_per_atom": 0, "magnetic_order": "ferromagnetic", "kind_of_order_is_decided_in_this_method": false}, "notes_on_the_results": {"notes": ["The remaining notes are on the crystal's structure and ground state.", "The magnetic order is undecided, since the lowest states are too close to rank with confidence. DFT often gives a metal weak moments that the real one lacks, so this one's may not be real."]}, "run_times": {"this_property": ["The learned potential PET-OMat, first guess at the structure, which DFT may not use (9 atoms): 7 s on 4 vCPUs (Intel Xeon).", "The learned potential PET-OMat, screening and relaxations of candidate slabs, 3 runs (at most 96 atoms): from 39 s (1 face) to 2.3 min (9 faces) on 16 vCPUs (AMD EPYC), summing to 4.2 min.", "r²SCAN relaxation in a fixed cell, 4 runs (spin-polarised, cell with vacuum): from 63 s (27 atoms, 25 k-points, 5 steps) to 3.1 min (27 atoms, 30 k-points, 4 steps) on 16 vCPUs (AMD EPYC), summing to 9.4 min.", "r²SCAN single point, 7 runs (spin-polarised): from 34 s (9 atoms, 882 k-points) to 2.8 min (27 atoms, 75 k-points, cell with vacuum) on 16 vCPUs (AMD EPYC), summing to 11 min.", "r²SCAN single point (27 atoms, 75 k-points, spin-polarised, cell with vacuum): 9 s on one H100 GPU.", "r²SCAN single point, 2 runs (9 atoms, 1,275 k-points, spin-polarised): 35 to 46 min each on 4 vCPUs (Intel Xeon).", "Together these used 12 vCPU-hours and 9 s of an H100.", "These runs were for 4 cuts of its faces together."]}}